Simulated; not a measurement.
{"formula": "Sc2AgSn3", "space_group": "C2/c", "property": "Bader charges", "method": {"name": "r²SCAN, with Bader's analysis of the density", "program": "our DFT code", "known_error": "In our tests on over 100 crystals, our DFT code's and VASP's mean charges of an element differed by 0.01 e in the median, and by about 0.3 e at most, in perchlorates, where our DFT code's match a calculation with all the electrons."}, "notes": ["Sites are numbered by element in the order of the structure's list, and are given only where an element's atoms differ by 0.05 e or more.", "A Bader charge is not an oxidation state: in a salt it's usually smaller, and in an alloy it also counts how the atoms share the space.", "Our own script averages the atoms' charges, and gives any maximum of the density on a bond between two like atoms of a non-metal or metalloid to those atoms.", "Electrons between the atoms, as in an electride, count as an atom's unless the density has a maximum there.", "The values leave out spin–orbit coupling."], "structure": {"cell": {"a": 15.364, "b": 6.035, "c": 5.872, "beta": 100.21}, "sites": [["Sc", "8f", 0.1658, 0.134, 0.0856], ["Ag", "4e", 0, 0.4729, 0.25], ["Sn", "4e", 0, 0.9612, 0.25], ["Sn", "8f", 0.1633, 0.3667, 0.5756]], "relaxed_in": "r²SCAN", "starting_structure": "a calculated one from the Alexandria database"}, "values": {"mean_charges_e": {"Sc": 1.39, "Ag": -0.26, "Sn": -0.84}, "charges_of_unlike_sites_e": {"Sn1": -0.67, "Sn2": -0.93}, "mean_basin_volumes_Å3": {"Sc": 12.9, "Ag": 20.9, "Sn": 29.1}}, "ground_state": {"method": "r²SCAN", "program": "our DFT code", "energy_above_hull_meV_per_atom": 104, "magnetic_order": "none"}, "run_times": {"this_property": ["Our DFT code, r²SCAN single point with Bader charges (12 atoms, 405 k-points): 28 s on 16 vCPUs (Intel Xeon)."]}}